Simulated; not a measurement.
{"formula": "C5H12ClNO2", "space_group": "P2_1", "property": "orbital make-up of the electronic states", "method": {"name": "r²SCAN+rVV10, with Löwdin's projections of the states", "program": "our DFT code", "known_error": "In our tests on 61 crystals, our DFT code and VASP agreed within 0.05 eV on a centre and 1 point on a share nine times in ten, but another choice of orbitals often changes a share by 10 to 60% of itself, and typically moves a centre by 0.1 eV, or by 0.3 for an early metal's d and 0.7 for a metal's p."}, "notes": ["Our DFT code projects the states on free atoms' orbitals, made orthogonal by Löwdin's method, and our own script averages over energy, so counts and shares are approximate.", "A shell's centre is the mean energy of the middle 80% of its filled states, over all its element's atoms, and its marks are the means around their 10% and 90% points. Its count includes its share of the bonds, so a formally empty shell has one too.", "What a shell has below the lowest energy that is counted, as in the 2s bands of N, O and F, is left out, so its count can be short.", "Energies are from the valence-band top, and states are counted down to −12 eV. A shell may have gaps between its marks, so its centre is a mean and needn't be a level. Weight in a distant band can pull a mark far out, and the centre too.", "The shares of the highest filled and the lowest empty state are means over any states that are degenerate with them. Those within 0.3 eV can differ, since a flatter band nearby can outweigh that state.", "The rest of the states lies in shells that aren't named, such as most elements' outer s, or in no orbital, as between the atoms.", "The remaining notes are on the crystal's structure and ground state.", "In a crystal of molecules, the gap in r²SCAN+rVV10 was typically 35 to 45% narrower than by G₀W₀ in our tests."], "values": {"filled_shells": {"C 2p": {"electrons_per_atom": 2.8, "centre_eV": -3.88, "lower_mark_eV": -7.9, "upper_mark_eV": -1.6}, "H 1s": {"electrons_per_atom": 0.6, "centre_eV": -4.76, "lower_mark_eV": -9.9, "upper_mark_eV": -1.6}, "O 2p": {"electrons_per_atom": 4.6, "centre_eV": -3.37, "lower_mark_eV": -7.6, "upper_mark_eV": -0.4}, "N 2p": {"electrons_per_atom": 3.9, "centre_eV": -6.96, "lower_mark_eV": -8.6, "upper_mark_eV": -3.9}, "Cl 3p": {"electrons_per_atom": 5.7, "centre_eV": -0.39, "lower_mark_eV": -1.3, "upper_mark_eV": -0.1}}, "shares_within_0.3_eV_of_the_valence_band_top_percent": {"Cl 3p": 69, "O 2p": 20, "C 2p": 6, "H 1s": 2, "N 2p": 1, "the rest": 1}, "shares_within_0.3_eV_of_the_conduction_band_bottom_percent": {"C 2p": 53, "O 2p": 33, "H 1s": 5, "the rest": 8}, "shares_of_the_highest_filled_state_percent": {"Cl 3p": 49, "O 2p": 39, "C 2p": 7, "H 1s": 2, "N 2p": 1, "the rest": 2}, "shares_of_the_lowest_empty_state_percent": {"C 2p": 53, "O 2p": 33, "H 1s": 5, "the rest": 8}}, "structure": {"cell": {"a": 5.396, "b": 7.031, "c": 9.708, "beta": 92.97}, "sites": [["C", "2a", 0.0794, 0, 0.3307], ["C", "2a", 0.0912, 0.7466, 0.083], ["C", "2a", 0.2912, 0.8636, 0.3109], ["C", "2a", 0.3291, 0.8158, 0.1586], ["C", "2a", 0.4425, 0.9828, 0.084], ["H", "2a", -0.0167, 0.1176, 0.8719], ["H", "2a", 0.0152, 0.7586, 0.6971], ["H", "2a", 0.0534, 0.3556, 0.9171], ["H", "2a", 0.0649, 0.6327, 0.3663], ["H", "2a", 0.1269, 0.7166, -0.0244], ["H", "2a", 0.2469, 0.7218, 0.4942], ["H", "2a", 0.3088, 0.0973, 0.0654], ["H", "2a", 0.3742, 0.5871, 0.3742], ["H", "2a", 0.4628, 0.9245, 0.356], ["H", "2a", 0.5033, 0.9346, -0.0158], ["H", "2a", 0.3991, 0.5415, 0.8558], ["H", "2a", 0.4657, 0.7004, 0.1626], ["O", "2a", 0.1318, 0.1739, 0.2908], ["O", "2a", 0.1169, 0.451, 0.624], ["N", "2a", 0.2394, 0.6885, 0.3905], ["Cl", "2a", 0.2803, 0.9441, 0.6648]], "relaxed_in": "r²SCAN+rVV10", "starting_structure": "a measured one from the Crystallography Open Database"}, "ground_state": {"method": "r²SCAN+rVV10", "program": "our DFT code", "energy_above_hull_meV_per_atom": 97, "magnetic_order": "none"}, "notes_on_the_results": {"notes": ["The remaining notes are on the crystal's structure and ground state.", "Its volume ends 8% smaller and its cell's c ends 7% shorter than in the measured structure from which it began. The calculation leaves out thermal and zero-point expansion."]}, "run_times": {"this_property": ["Our DFT code, r²SCAN+rVV10 single point with density of states (42 atoms, 60 k-points, 528-point k-mesh for the density of states): 2.1 min on 16 vCPUs (Intel Xeon)."]}}